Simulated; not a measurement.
{"formula": "LiTaOsSn", "space_group": "F-43m", "property": "relaxed structure and formation energy", "method": {"name": "r²SCAN", "program": "dft", "known_error": "On alloys and other crystals with few anions or none in our tests, it missed measured formation enthalpies by 0.05 eV per atom and volumes by 1.5% on average. Its competing phases and elements may have used any of our builds. Put on one zero, their energies agreed within 0.13 meV per atom in nine of ten, but about one magnetic run in fifty ended in another state."}, "notes": ["A learned potential took the relaxation's first steps, and DFT finished it. No distortion of lower symmetry was looked for, except any that an order of spins or orbitals brings, so the crystal may be unstable against one.", "The values with spin–orbit coupling rest on a further run, with no atom moved. All the others leave it out.", "The hull is built from a list of measured and predicted phases of these elements, in the same method. Most of those were relaxed by a learned potential and then loosely by DFT, which in a few left the potential's cell as it was.", "In our tests the cohesive energies of 22 transition metals missed by 0.4 eV per atom on average, and a compound carries its elements' errors in proportion.", "The formation energy is relative to bcc Li, bcc Ta, hcp Os and grey Sn.", "Our list of phases has no other structure of this formula, so none was compared.", "In an intermetallic compound, boride, carbide or silicide of a transition metal, the gap in r²SCAN can be too wide as well as too narrow."], "values": {"formation_energy_eV_per_atom": -0.338, "energy_above_hull_meV_per_atom": 20, "cohesive_energy_eV_per_atom": 5.57, "band_gap_eV": 0.83, "gap_is_direct": false, "least_direct_gap_eV": 1.77, "density_g_per_cm3": 13.08, "volume_Å3_per_atom": 15.77, "magnetic_order": "none", "formation_energy_with_spin_orbit_eV_per_atom": -0.336, "band_gap_with_spin_orbit_eV": 0.76, "least_direct_gap_with_spin_orbit_eV": 1.53, "dimensions_of_bonding": 3, "is_polar": false, "nearest_neighbours_Å": {"Li–Sn": 2.74, "Li–Ta": 2.74, "Ta–Os": 2.74}, "neighbours": {"Li": "4 Ta at 2.74 Å, 4 Sn at 2.74 Å and 6 Os at 3.16 Å", "Ta": "4 Os at 2.74 Å, 4 Li at 2.74 Å and 6 Sn at 3.16 Å", "Os": "4 Ta at 2.74 Å, 4 Sn at 2.74 Å and 6 Li at 3.16 Å", "Sn": "4 Li at 2.74 Å, 4 Os at 2.74 Å and 6 Ta at 3.16 Å"}, "lowest_mixture_of_other_formulas": [{"formula": "LiSn", "space_group": "I4_1/amd", "share_of_atoms": 0.5, "formation_energy_eV_per_atom": -0.329, "structure_is_from": "the Materials Project"}, {"formula": "TaOs", "space_group": "C2/m", "share_of_atoms": 0.5, "formation_energy_eV_per_atom": -0.389, "structure_is_from": "our own calculations"}], "energy_above_that_mixture_meV_per_atom": 20}, "structure": {"cell": {"a": 6.32}, "sites": [["Li", "4a", 0, 0, 0], ["Ta", "4c", 0.25, 0.25, 0.25], ["Os", "4b", 0.5, 0.5, 0.5], ["Sn", "4d", 0.75, 0.75, 0.75]], "relaxed_in": "r²SCAN", "before_relaxation": {"source": "a calculated one from the Open Quantum Materials Database", "space_group": "F-43m", "cell": {"a": 6.346}, "sites": [["Li", "4a", 0, 0, 0], ["Ta", "4c", 0.25, 0.25, 0.25], ["Os", "4b", 0.5, 0.5, 0.5], ["Sn", "4d", 0.75, 0.75, 0.75]]}}, "notes_on_the_results": {"notes": ["No moments survive from a start with parallel spins.", "The band gap is indirect, from L to X. The least direct gap lies at a point near k = (0.82, 0.47, 0). Here k is in the reciprocal axes of the conventional cell."]}, "run_times": {"relaxation_and_ground_state": ["The learned potential PET-MAD, first guess at the structure, which DFT may not use (4 atoms): 11 s on 4 vCPUs (AMD EPYC).", "r²SCAN single point, 3 runs (4 atoms): from 2 s (5×5×5 k-mesh) to 8 s (5×5×5 k-mesh, spin-polarised) on 4 vCPUs (AMD EPYC), summing to 15 s.", "r²SCAN relaxation (4 atoms, 5×5×5 k-mesh, 4 steps): 3 s on 4 vCPUs (AMD EPYC).", "r²SCAN single point with band energies, 4 runs (4 atoms, 5×5×5 k-mesh): from 2 s (bands at 25 k-points) to 9 s (bands at 49 k-points) on 4 vCPUs, summing to 22 s.", "r²SCAN+SOC single point with band energies (4 atoms, 5×5×5 k-mesh, bands at 10 k-points): 3 s on 4 vCPUs (AMD EPYC).", "Together these used 3.6 vCPU-minutes."]}}